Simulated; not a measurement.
{"formula": "LiSr2(CN2)Br3", "space_group": "Fd-3m", "property": "spin–orbit splittings at the band edges", "method": {"name": "r²SCAN with spin–orbit coupling", "program": "dft", "known_error": "In our tests on 11 semiconductors with no atom heavier than tellurium, r²SCAN's split-off energies were typically 5% under the measured ones (in Carrier and Wei, arXiv:cond-mat/0403409), while its gaps are usually too narrow, and its spin splittings have had only one test against measurement (Sakano et al., arXiv:1205.3005)."}, "notes": ["The bands, and so the gap, were made self-consistent with spin–orbit coupling, with no atom moved.", "The crystal has an inversion, which with time reversal keeps every level twofold, so no band's spins are split.", "The remaining notes are on the crystal's structure and ground state.", "The gap in r²SCAN is typically 20 to 30% too narrow, by our tests."], "structure": {"origin_choice": 2, "cell": {"a": 14.632}, "sites": [["Li", "16c", 0, 0, 0], ["Sr", "32e", 0.2783, 0.2783, 0.2783], ["C", "16d", 0.5, 0.5, 0.5], ["N", "32e", 0.4517, 0.4517, 0.4517], ["Br", "48f", 0.3211, 0.125, 0.125]], "relaxed_in": "r²SCAN", "starting_structure": "a calculated one from the Materials Project"}, "values": {"r²SCAN_gap_without_the_coupling_eV": 4.69, "r²SCAN_gap_with_the_coupling_eV": 4.69, "valence_top_at": "Γ", "conduction_bottom_at": "Γ", "valence_spin_splitting_meV": 0, "valence_spin_splitting_coefficient_α_eV_Å": 0, "conduction_spin_splitting_meV": 0, "conduction_spin_splitting_coefficient_α_eV_Å": 0}, "ground_state": {"method": "r²SCAN", "program": "dft", "energy_above_hull_meV_per_atom": 0, "magnetic_order": "none"}, "notes_on_the_results": {"notes": ["Without the coupling, neither edge is a threefold level that lies clear of the other bands, so no split-off energy is given."]}, "run_times": {"this_property": ["r²SCAN+SOC single point with band energies (36 atoms, 16 k-points, with a search for the band edges over many further k-points): 28 s on 16 vCPUs (AMD EPYC)."]}}